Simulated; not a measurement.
{"formula": "Ti4Fe2O", "space_group": "Fd-3m", "property": "orbital make-up of the electronic states", "method": {"name": "r²SCAN, with Löwdin's projections of the states", "program": "our DFT code", "known_error": "In our tests on 61 crystals, our DFT code and VASP agreed within 0.05 eV on a centre and 1 point on a share nine times in ten, but another choice of orbitals often changes a share by 10 to 60% of itself, and typically moves a centre by 0.1 eV, or by 0.3 for an early metal's d and 0.7 for a metal's p."}, "notes": ["Our DFT code projects the states on free atoms' orbitals, made orthogonal by Löwdin's method, and our own script averages over energy, so counts and shares are approximate.", "A shell's centre is the mean energy of the middle 80% of its filled states, over all its element's atoms, and its marks are the means around their 10% and 90% points. Its count includes its share of the bonds, so a formally empty shell has one too.", "What a shell has below the lowest energy that is counted, as in the 2s bands of N, O and F, is left out, so its count can be short.", "Energies are from the Fermi level, and states are counted down to −12 eV. A shell may have gaps between its marks, so its centre is a mean and needn't be a level. Weight in a distant band can pull a mark far out, and the centre too.", "Densities of states are of both spins, and are converged to about 5%, except beside narrow peaks and in dips. Those at the Fermi level are averaged over about 0.1 eV, so beside a steep edge they take in its tail.", "The rest of the states lies in shells that aren't named, such as most elements' outer s, or in no orbital, as between the atoms. Most metals' empty p shells aren't projected on, so their neighbours' counts and shares take in part of that weight.", "The remaining notes are on the crystal's structure and ground state.", "r²SCAN can give a metal moments that are too large, or that the real one lacks, and can choose the wrong order."], "structure": {"origin_choice": 2, "cell": {"a": 11.317}, "sites": [["Ti", "16c", 0, 0, 0], ["Ti", "48f", 0.438, 0.125, 0.125], ["Fe", "32e", 0.2087, 0.2087, 0.2087], ["O", "16d", 0.5, 0.5, 0.5]], "relaxed_in": "r²SCAN", "starting_structure": "a measured one from the Crystallography Open Database"}, "values": {"filled_shells": {"Ti 3d": {"electrons_per_atom": 2.9, "centre_eV": -1.9, "lower_mark_eV": -5.0, "upper_mark_eV": -0.5}, "Fe 3d": {"electrons_per_atom": 6.8, "centre_eV": -2.35, "lower_mark_eV": -3.7, "upper_mark_eV": -0.8}, "O 2p": {"electrons_per_atom": 4.9, "centre_eV": -7.39, "lower_mark_eV": -8.0, "upper_mark_eV": -6.1}}, "states_at_the_fermi_level_per_eV_per_atom": 0.39, "mean_states_per_eV_per_atom_in_ranges_from_the_fermi_level": {"−1.5 to 0 eV": 0.92, "−0.3 to 0 eV": 0.61, "0 to 0.3 eV": 0.46, "0 to 1.5 eV": 0.99}, "shares_at_the_fermi_level_percent": {"Ti 3d": 59, "Fe 3d": 28, "O 2p": 1, "the rest": 12}, "states_at_the_fermi_level_per_eV_per_atom_of_its_element": {"Ti 3d": 0.4, "Fe 3d": 0.39, "O 2p": 0.015}}, "ground_state": {"method": "r²SCAN", "program": "our DFT code", "energy_above_hull_meV_per_atom": 25, "magnetic_order": "ferrimagnetic"}, "notes_on_the_results": {"notes": ["Within 1.5 eV of the Fermi level the density of states, per eV and atom and averaged over about 0.1 eV, is highest (1.69) at +0.65 eV. It stays above half of that from +0.33 to +0.83 eV. Within 1.5 eV of the Fermi level it is lowest (0.39) at the Fermi level."]}, "run_times": {"this_property": ["Our DFT code, r²SCAN single point with density of states (28 atoms, 6×6×6 k-mesh, 10×10×10 k-mesh for the density of states, spin-polarised): 95 s on 16 vCPUs (AMD EPYC)."]}}